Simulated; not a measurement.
{"formula": "Ba2MnNbO6", "space_group": "Pnma", "property": "band gap", "method": {"name": "HSE06, without phonons or spin–orbit coupling", "program": "dft", "known_error": "In our tests on 44 magnetic insulators of 3d metals, HSE06 missed the measured gap, mostly an edge of absorption, by 0.7 eV on average, and was usually too wide."}, "notes": ["Excitations within a partly filled d shell can absorb light far below this gap.", "Coordinates of k are in the reciprocal axes of the conventional cell.", "The remaining notes are on the crystal's structure and ground state.", "r²SCAN+U can choose the wrong magnetic order, or give one to a crystal that really has none."], "caution": "The crystal's structure or ground state is in some doubt; see the notes after the results.", "structure": {"cell": {"a": 11.614, "b": 7.953, "c": 5.829}, "sites": [["Ba", "8d", 0.1251, 0.0005, 0.2364], ["Mn", "4c", 0.3738, 0.25, 0.237], ["Nb", "4c", 0.125, 0.25, 0.734], ["O", "4c", 0.0012, 0.25, 0.4817], ["O", "4c", 0.008, 0.25, 0.9663], ["O", "4c", 0.2465, 0.25, 0.9566], ["O", "4c", 0.2502, 0.25, 0.4709], ["O", "8d", 0.1258, 0.5029, 0.7299]], "relaxed_in": "r²SCAN+U (U = 1.7 eV on Mn)", "starting_structure": "a calculated one from the Alexandria database"}, "values": {"band_gap_eV": 2.74, "gap_type": "indirect", "valence_top_at": "zone-boundary point k = (0, 0.5, 0)", "conduction_bottom_at": "Γ", "least_direct_gap_eV": 3.01, "least_direct_gap_at": "Γ", "sizes_of_the_largest_moments_within_atomic_spheres_μB": {"Mn": 3.36}}, "ground_state": {"method": "r²SCAN+U", "program": "dft", "energy_above_hull_meV_per_atom": 1, "band_gap_eV": 1.28, "magnetic_order": "antiferromagnetic"}, "notes_on_the_results": {"notes": ["The remaining notes are on the crystal's structure and ground state.", "In rougher runs, whose k-points may differ, another magnetic order lies only 2.8 meV per Mn above the one that is given, and has a gap in r²SCAN+U that is about 0.4 eV wider."]}, "run_times": {"this_property": ["HSE06 single point with band energies (40 atoms, 18 k-points, bands at 8 k-points, spin-polarised): 3.8 min on 32 vCPUs (Intel Xeon)."]}}